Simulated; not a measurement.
{"formula": "Ti10CSb6", "space_group": "P-31m", "property": "Mössbauer parameters", "of": {"nucleus": "121Sb"}, "method": {"name": "r²SCAN", "program": "dft", "known_error": "In our tests its isomer shifts missed 16 measured ones by 0.5 mm/s on average, and its quadrupole couplings missed 83 measured ones of various elements, three of them Sb's, by 10% in the median."}, "notes": ["The parameters are for atoms at rest. Velocities are for the γ ray of 37.13 keV. The coupling is eQVzz, for the ground level's tabulated quadrupole moment Q of −543 mb (Stone, IAEA, INDC(NDS)-0833, 2021).", "The isomer shift is against InSb, from the density at the nucleus by a straight line that is fitted to the measured shifts of 16 sites. In our tests that line put InSb itself at +0.47 mm/s, and not at zero. How well it ranks similar crystals hasn't been tested.", "Spin–orbit coupling is left out, which can move the gradients at and beside Sb. In our tests it moved some heavy elements' by next to nothing, and Bi's in Bi₂Se₃ by over half.", "Where the asymmetry is near 1, the signs and Vzz's axis say little."], "values": {"sites": {"Sb": {"isomer_shift_mm_per_s": 1.91, "quadrupole_coupling_mm_per_s": 6.94, "Vzz_1e21_V_per_m2": -15.8, "asymmetry": 0.81, "Vzz_axis": "at right angles to c"}}}, "structure": {"cell": {"a": 7.985, "c": 5.425}, "sites": [["Ti", "2c", "1/3", "2/3", 0], ["Ti", "2d", "1/3", "2/3", 0.5], ["Ti", "6k", 0.223, 0, 0.232], ["C", "1a", 0, 0, 0], ["Sb", "6k", 0.396, 0, 0.744]], "relaxed_in": "r²SCAN", "starting_structure": "a guess, made by putting other elements into another crystal's structure, and relaxing or resizing it with learned potentials"}, "ground_state": {"method": "r²SCAN", "program": "dft", "energy_above_hull_meV_per_atom": 0, "magnetic_order": "none"}, "notes_on_the_results": {"notes": ["By Löwdin's projections, Sb's valence shell holds 1.53 s and 3.80 p electrons, of which the p orbital along the axis of Vzz holds 1.34 electrons, and the two across it 1.23 each on average. These counts move charge from anions to cations, so they compare only between sites with like neighbours, and to about 0.03 electron. In our tests an imbalance of under 0.2 electron followed the gradient poorly. In a few test crystals an s electron was worth about −19 mm/s of shift, and a p electron +1."]}, "run_times": {"this_property": ["r²SCAN single point with electric field gradients, 2 runs (17 atoms): 12 s (324 k-points) and 24 s (768 k-points) on 16 vCPUs (AMD EPYC).", "r²SCAN single point (17 atoms, 324 k-points): 16 s on 16 vCPUs (AMD EPYC).", "Together these used 14 vCPU-minutes."]}}